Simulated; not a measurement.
{"formula": "MgSiO3", "space_group": "R-3", "property": "relaxed structure and ground state", "method": {"name": "B3LYP", "program": "dft", "in_general": "The crystal is relaxed with density functional theory in a plane-wave PAW code, using B3LYP, a hybrid functional that was fitted to molecules, with a fifth of exact exchange, with spin. DFT starts from a learned potential's guess (PET-MAD or PET-OMat) where that lies near the starting structure, and from the starting structure too where the guess goes far. A few collinear magnetic orders are tried wherever a moment survives, and the relaxation keeps the starting symmetry unless such an order lowers it. All this is at 0 K, for perfectly ordered crystals, without zero-point energy, spin–orbit coupling, a Hubbard U or long-range dispersion forces. Here r²SCAN relaxes each crystal first and searches its magnetic orders. B3LYP then relaxes it again on a coarser k-mesh, and its energy is corrected to the usual mesh by the change that r²SCAN shows between the two. In HSE06, where we tested it, that leaves an error of about 2 meV per atom in an insulator, and up to 20 in a metal. Where both functionals give a crystal no moments and a gap of over 0.15 eV, and r²SCAN shows that the coarser mesh displaces its structure, that is corrected in the same way."}, "values": {"volume_Å3_per_atom": 8.89, "density_g_per_cm3": 3.75, "formation_energy_eV_per_atom": -2.908, "band_gap_eV": 8.36, "least_direct_gap_eV": 8.48, "magnetic_order": "none"}, "structure": {"cell": {"a": 4.751, "c": 13.643}, "sites": [["Mg", "6c", 0, 0, 0.1394], ["Si", "6c", 0, 0, 0.3421], ["O", "18f", 0.0113, 0.3808, 0.9268]], "relaxed_in": "B3LYP", "starting_structure": "a calculated one from the Materials Project", "before_relaxation": {"space_group": "R-3", "cell": {"a": 4.787, "c": 13.729}, "sites": [["Mg", "6c", 0, 0, 0.1396], ["Si", "6c", 0, 0, 0.3421], ["O", "18f", 0.0114, 0.3815, 0.9265]]}}, "notes_on_the_results": {"notes": ["Relaxed MgSiO₃: space group R-3, 10 atoms in the primitive cell, 8.89 Å³ per atom, 3.75 g/cm³", "Neighbours: Mg has 6 O (3 at 2.00 and 3 at 2.20 Å) [MgO₆ octahedron, angles 70 to 101°]. Si has 6 O (3 at 1.77 and 3 at 1.83 Å) [SiO₆ octahedron, angles 80 to 97°]. O has 2 Si at 1.77 and 1.83 Å and 2 Mg at 2.00 and 2.20 Å. The shortest Si–Si distance is 2.75 Å, Mg–Si 2.77 Å and Mg–Mg 2.84 Å.", "Formation energy: −2.908 eV per atom, from hcp Mg (space group P6_3/mmc), Si (space group Fd-3m) and O₂ molecules.", "Magnetism: no moments.", "r²SCAN had relaxed the crystal to 8.76 Å³ per atom.", "Band gap (B3LYP): 8.36 eV, indirect, from a point near k = (0.08, 0.18, 0.07) to Γ. The least direct gap is 8.48 eV, at Γ. On this structure r²SCAN's gap is 6.90 eV, and its least direct gap is 7.03 eV. Here k is in the reciprocal axes of the conventional cell."]}, "run_times": {"this_calculation": ["r²SCAN single point, 4 runs (10 atoms): from 3 s (50 k-points) to 6 s (448 k-points) on 4 vCPUs (Intel Xeon), summing to 19 s.", "r²SCAN relaxation (10 atoms, 100 k-points, 5 steps): 5 s on 4 vCPUs (Intel Xeon).", "B3LYP relaxation (10 atoms, 50 k-points, 6 steps): 17 s on 16 vCPUs (Intel Xeon).", "r²SCAN single point with band energies, 3 runs (10 atoms, 100 k-points): from 4 s (bands at 32 k-points) to 6 s (bands at 139 k-points) on 4 vCPUs, summing to 14 s.", "B3LYP single point with band energies (10 atoms, 4×4×4 k-mesh, bands at 1 k-point): 8 s on 16 vCPUs (AMD EPYC).", "Together these used 9.2 vCPU-minutes."]}}